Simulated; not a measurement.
{"formula": "Fe3Ir13", "space_group": "Amm2", "property": "relaxed structure and formation energy", "method": {"name": "r²SCAN", "program": "dft", "known_error": "On magnetic metals in our tests, it missed measured formation enthalpies by 0.08 eV per atom and volumes by 2% on average. Its competing phases and elements may have used any of our builds. Put on one zero, their energies agreed within 0.13 meV per atom in nine of ten, but about one magnetic run in fifty ended in another state."}, "notes": ["A learned potential took the relaxation's first steps, and DFT finished it. No distortion of lower symmetry was looked for, except any that an order of spins or orbitals brings, so the crystal may be unstable against one.", "The values with spin–orbit coupling rest on a further run, with no atom moved and the spins started along c. All the others leave it out.", "The hull is built from a list of measured and predicted phases of these elements, in the same method. Most of those were relaxed by a learned potential and then loosely by DFT, which in a few left the potential's cell as it was.", "In our tests the cohesive energies of 22 transition metals missed by 0.4 eV per atom on average, and a compound carries its elements' errors in proportion.", "The states at the Fermi level are averaged over about 0.1 eV.", "A label such as Fe1 counts that element's sites, in the structure's order.", "The formation energy is relative to ferromagnetic bcc Fe and fcc Ir.", "Our list of phases has no other structure of this formula, so none was compared.", "r²SCAN puts the magnetic metals Cr, Fe and Co too low in energy beside many of their compounds, so one that has been made can seem unstable, most of all where that element is among its competing phases. In our tests, the formation energies of CoSb, Co₂P, Zr₂Co, HfCo₂, FeGe, FeSi and Cr₃Si lay about 0.1 to 0.2 eV per atom above measured ones, but those of Pt's alloys with Cr or Fe (CrPt₃, FePt, FePt₃ and Fe₃Pt) lay about as far below.", "r²SCAN can give a metal moments that are too large, or that the real one lacks, and can choose the wrong order."], "structure": {"cell": {"a": 7.654, "b": 7.569, "c": 7.679}, "sites": [["Fe", "2a", 0, 0, 0], ["Fe", "4c", 0.2519, 0, 0.2594], ["Ir", "2a", 0, 0, 0.5074], ["Ir", "2b", 0.5, 0, 0.0035], ["Ir", "2b", 0.5, 0, 0.5042], ["Ir", "4c", 0.249, 0, 0.7568], ["Ir", "4d", 0, 0.2456, 0.2536], ["Ir", "4e", 0.5, 0.2475, 0.2556], ["Ir", "8f", 0.2492, 0.2478, 0.0068]], "relaxed_in": "r²SCAN", "before_relaxation": {"source": "a calculated one from the Alexandria database", "space_group": "Amm2", "cell": {"a": 7.654, "b": 7.654, "c": 7.711}, "sites": [["Fe", "2a", 0, 0, 0], ["Fe", "4c", 0.2514, 0, 0.253], ["Ir", "2a", 0, 0, 0.4998], ["Ir", "2b", 0.5, 0, 0.0033], ["Ir", "2b", 0.5, 0, 0.4993], ["Ir", "4c", 0.2482, 0, 0.7533], ["Ir", "4d", 0, 0.2454, 0.2512], ["Ir", "4e", 0.5, 0.2478, 0.2518], ["Ir", "8f", 0.2484, 0.2479, 0.0026]]}}, "values": {"formation_energy_eV_per_atom": -0.064, "energy_above_hull_meV_per_atom": 29, "cohesive_energy_eV_per_atom": 6.73, "band_gap_eV": 0.0, "states_at_fermi_level_per_eV_per_atom": 0.8, "unenhanced_sommerfeld_coefficient_mJ_per_K2_per_mol_of_atoms": 1.87, "density_g_per_cm3": 19.9, "volume_Å3_per_atom": 13.9, "magnetic_order": "antiferromagnetic", "kind_of_order_is_decided_in_this_method": true, "net_moment_μB_per_formula_unit": 0.0, "formation_energy_with_spin_orbit_eV_per_atom": -0.068, "band_gap_with_spin_orbit_eV": 0.0, "states_at_fermi_level_with_spin_orbit_per_eV_per_atom": 0.82, "dimensions_of_bonding": 3, "is_polar": true, "nearest_neighbours_Å": {"Fe–Ir": 2.67, "Ir–Ir": 2.67}, "neighbours": {"Fe1": "10 Ir at 2.67 to 2.70 Å and 2 Fe at 2.77 Å [cuboctahedron]", "Fe2": "11 Ir at 2.67 to 2.73 Å and 1 Fe at 2.77 Å [cuboctahedron]", "Ir1, Ir2, Ir3 and Ir6": "10 Ir at 2.67 to 2.73 Å and 2 Fe at 2.67 to 2.73 Å [cuboctahedron]", "Ir4": "1 Fe at 2.67 Å and 11 Ir at 2.68 to 2.73 Å [cuboctahedron]", "Ir5": "4 Fe (2 at 2.68, 1 at 2.69 and 1 at 2.70 Å) and 8 Ir at 2.69 to 2.72 Å [cuboctahedron]", "Ir7": "3 Fe (1 at 2.68, 1 at 2.69 and 1 at 2.70 Å) and 9 Ir at 2.68 to 2.72 Å [cuboctahedron]"}, "lowest_mixture_of_other_formulas": [{"formula": "FeIr7", "space_group": "Fm-3m", "share_of_atoms": 0.833, "formation_energy_eV_per_atom": -0.071, "structure_is_from": "Alexandria"}, {"formula": "FeIr", "space_group": "Pm-3m", "share_of_atoms": 0.167, "formation_energy_eV_per_atom": -0.2, "structure_is_by_analogy": true}], "energy_above_that_mixture_meV_per_atom": 29}, "notes_on_the_results": {"notes": ["The relaxed crystal is itself among the listed phases, one from Alexandria."]}, "run_times": {"relaxation_and_ground_state": ["The learned potential PET-OMat, first guess at the structure, which DFT may not use (16 atoms): 12 s on 4 vCPUs (AMD EPYC).", "r²SCAN single point, 4 runs (spin-polarised): from 18 s (16 atoms, 36 k-points) to 3.2 min (16 atoms, 392 k-points) on 4 vCPUs (Intel Xeon), summing to 7.3 min.", "r²SCAN single point, 15 runs: from 8 s (16 atoms, 150 k-points, light settings) to 81 s (32 atoms, 96 k-points, spin-polarised, light settings) on 16 vCPUs, summing to 9.8 min.", "r²SCAN single point, 2 runs (32 atoms, spin-polarised, light settings): 4 s (75 k-points) and 5 s (128 k-points) on one H100 GPU.", "r²SCAN relaxation, 5 runs (spin-polarised): from 39 s (16 atoms, 192 k-points, 5 steps) to 1.7 min (32 atoms, 96 k-points, 5 steps) on 16 vCPUs (AMD EPYC), summing to 5.6 min.", "r²SCAN single point with band energies (32 atoms, 200 k-points, bands at 91 k-points, spin-polarised): 2.2 min on 16 vCPUs (AMD EPYC).", "r²SCAN single point with density of states (32 atoms, 54 k-points, 432-point k-mesh for the density of states, spin-polarised): 74 s on 16 vCPUs (AMD EPYC).", "r²SCAN+SOC single point with density of states (32 atoms, 54 k-points, 432-point k-mesh for the density of states): 71 s on one H100 GPU.", "Together these used 5.5 vCPU-hours and 80 s of an H100."]}}